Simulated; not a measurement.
{"film": "amorphous silicon oxycarbide with 9% C and no H", "guest": "Be", "charge": "0", "method": "Plane-wave PAW DFT in our DFT code, at Γ, in fixed periodic cells with one added atom of the guest. Many starts were proposed by a learned potential, and r²SCAN found every structure here, with a cutoff of 330 eV, coarse grids and a held total spin. Energies are single points at those structures, with a free spin and the program's search for lower electronic states, in r²SCAN, r²SCAN+rVV10 and PBEsol at 570 eV, and in HSE06 and DD-PBE0 at 510 eV. (The cutoffs are smooth, and the program's warnings quote their upper ends, 10% higher.) Another method may prefer another site, spin or path than r²SCAN's. DD-PBE0 is PBE0 with 1/ε∞ of exact exchange, here 0.39. A full shell with a wide gap was tested for a magnetic state only in r²SCAN. There is no spin–orbit coupling, and no thermal or zero-point term. A cell's highest filled and lowest empty Kohn–Sham levels are given where they lie at the guest, shifted for its images, which can put them outside the gap.", "cells": "The film is modelled by 5 periodic cells, with no surface, which were chosen from 12 for a low energy and a wide gap. Each was built from chosen groups, with no dangling bond, by Wooten, Winer and Weaire's bond switching on our own rough springs, at a chosen 2.3 g/cm³, so its chemistry is assumed, and a deposited film has more defects. The learned potential PET-MAD-S 1.6 then relaxed each, with or without a brief anneal, and kept whichever of 50 or more local disturbances lowered it, and r²SCAN+rVV10 relaxed it to zero stress. This record uses 3 of them.", "check_against_measurements": "This film and charge haven't been checked. In the method's main check, which it missed, singly charged ions' barriers in SiO₂ and As₂Se₃ were about a quarter too low. Six looser comparisons were from 56% too low to 31% too high, and four disputed or doubtful measurements were missed by factors of 2 to 9.", "known_errors": "Cells' barriers scatter by a median 21% of their mean. A missed chain leaves a barrier too high, and a missed site too low. Searched twice as hard from another seed, 11 barriers under 2.8 eV moved by a mean of 7% (37% at worst). Higher ones are usually too high: 11 moved by a mean of 12% (39% at worst), mostly downwards. The RPA, at r²SCAN's structures, differed from 113 full shells' barriers by a mean of 4%, and VASP's r²SCAN from 14 barriers by 1%. In cells four times as large, 9 barriers at charge +1 moved by a mean of 1.4%, and 3 other saddles weren't found again. Real films have rarer and deeper traps, and other defects, than a few small cells do.", "film_alone": {"atoms_in_a_cell": {"Si": 42, "C": 10, "O": 64}, "density_g_per_cm3": 2.38, "r²SCAN_permittivity_at_Γ_as_a_median_of_three_cells": {"static": 4.67, "optical": 2.57}, "gap_at_Γ_eV": {"r²SCAN": 5.34, "r²SCAN+rVV10": 5.29, "PBEsol": 4.69, "HSE06": 6.15, "DD-PBE0": 8.11}}, "definitions": "A cell's barrier is the highest top on the lowest chain of hops found that takes the guest from its lowest site to a site at least 10 Å away, and counts from the lowest site. The search, in r²SCAN, pulled the guest from the low sites in many directions, ran elastic bands between some of them, converged the saddles that mattered, and relaxed to both sides of each. The other methods were run only at the first site and r²SCAN's one or two highest tops, so they can miss their own highest. It's that atom's own barrier, with no field and no other defect. The charge is the whole cell's, and the barrier has no correction for its images. The film's strain energy is that of its atoms as they stand, with the guest taken away, over the untouched film. Its lasting change compares the last site with the first, each emptied and relaxed. Two of the film's atoms count as bonded up to 0.33 Å over their covalent radii's sum, unless both are Si, Ge, B or P and they share two or more N, O or C neighbours. A bond is listed as broken or made only if their distance also changes by over 0.5 Å, and a metal's contacts with metals, Si or Ge aren't listed.", "this_charge's_mean_energy_over_the_stablest_at_mid-gap_eV": {"r²SCAN": 0.0, "HSE06": 0.0}, "mean_barrier_eV": {"r²SCAN": 4.37, "r²SCAN+rVV10": 4.31, "PBEsol": 3.89, "HSE06": 4.45, "DD-PBE0": 4.63}, "methods_spread_percent_of_r²SCAN's": 17, "methods_agree_on_the_cells'_order": true, "rates": {"about": "log₁₀ of the rate a second of such a move, from each method's mean barrier, with an assumed prefactor of 10¹³ a second, no field, and the film and the charge unchanged. An error of 0.2 eV is 1.5 powers of ten at 400 °C.", "100 °C": {"r²SCAN": -46.0, "r²SCAN+rVV10": -45.2, "PBEsol": -39.5, "HSE06": -47.1, "DD-PBE0": -49.5, "r²SCAN's_slowest_and_fastest_cells": [-60.7, -36.7]}, "400 °C": {"r²SCAN": -19.7, "r²SCAN+rVV10": -19.3, "PBEsol": -16.1, "HSE06": -20.3, "DD-PBE0": -21.7, "r²SCAN's_slowest_and_fastest_cells": [-27.9, -14.6]}}, "by_cell": {"cell 1": {"search": "12 paths that a learned potential proposed, 394 pulls (54 of them drawing together atoms of the film that had lost a bond) and 17 bands met 161 sites and 49 converged saddles, in 14,506 force calls, of which the last 7,351 gained little or nothing.", "barrier_eV": {"r²SCAN": 3.98, "r²SCAN+rVV10": 3.93, "PBEsol": 3.64, "HSE06": 3.98, "DD-PBE0": 4.06}, "r²SCAN": {"lowest_site": {"film's_bonds_changed": {"broken": {"Si–O": 2}, "made": {"Si–Si": 1}}, "neighbours_Å": "O 1.47, O 1.49, O 1.98", "guest's_Bader_charge_e": 1.77, "cell's_moment_μB": 0, "film's_strain_energy_eV": 7.35, "atoms_within_3.6_Å_of_the_guest_xyz": "O -1.08 -0.79 0.60; O 1.33 0.28 0.61; O -0.89 0.90 -1.52; Si -1.85 -0.84 1.99; Si 2.09 -0.07 1.99; Si -1.40 2.41 -0.88; O -2.24 1.92 0.40; O -0.03 3.09 -0.36; Si -1.78 0.17 -2.74; O 1.03 -0.23 3.23; C -1.68 0.83 3.02"}, "highest_top": {"distance_from_the_lowest_site_Å": 6.8, "film's_bonds_changed_since_then": {"broken": {"Si–Si": 1}, "made": {"Si–O": 2}}, "neighbours_Å": "O 1.54, Si 2.15", "guest's_Bader_charge_e": 1.54, "cell's_moment_μB": 0, "highest_filled_level": {"over_the_film's_valence_edge_eV": 2.57, "share_on_the_guest": 0.34}, "film's_strain_energy_eV": 2.38, "atoms_within_3.6_Å_of_the_guest_xyz": "O 0.33 -0.50 -1.42; Si -1.51 0.87 1.26; O 1.34 1.67 -0.60; Si 1.29 0.82 -1.96; O -2.63 0.14 0.17; O -0.95 -2.29 1.06; Si -0.63 -1.07 -2.77; C -1.02 -0.09 2.86; O -1.99 -0.29 -2.43; C -0.89 2.92 0.85; Si -2.89 0.62 -1.34; Si 0.68 3.21 -0.19; Si -0.74 -1.88 2.63; O 0.39 1.71 -2.95; O 1.52 1.56 2.68"}, "hops": [{"top_eV": 3.12, "neighbours_at_the_top_Å": "O 1.44, O 1.60, O 1.67", "next_site_eV": 2.34, "neighbours_there_Å": "O 1.45, O 1.57, O 1.66", "guest_moves_Å": 2.8, "film's_largest_move_Å": 1.2, "lesser_sites_passed": 1}, {"top_eV": 2.8, "neighbours_at_the_top_Å": "O 1.45, O 1.51, O 2.00, Si 2.52", "next_site_eV": 1.78, "neighbours_there_Å": "O 1.48, O 1.51, Si 2.17", "guest_moves_Å": 2.0, "film's_largest_move_Å": 1.2}, {"top_eV": 2.82, "neighbours_at_the_top_Å": "O 1.47, O 1.79, Si 2.12", "next_site_eV": 1.9, "neighbours_there_Å": "O 1.54, O 1.85, C 1.87, Si 2.15", "guest_moves_Å": 2.1, "film's_largest_move_Å": 1.2, "lesser_sites_passed": 1}, {"top_eV": 3.73, "neighbours_at_the_top_Å": "O 1.49, C 1.82, O 1.91, Si 2.46", "next_site_eV": 2.54, "neighbours_there_Å": "O 1.63, C 1.74, Si 2.08", "guest_moves_Å": 1.0, "film's_largest_move_Å": 0.9}, {"top_eV": 3.98, "neighbours_at_the_top_Å": "O 1.54, Si 2.15", "next_site_eV": 2.13, "neighbours_there_Å": "O 1.51, O 1.78, O 1.80, Si 2.18", "guest_moves_Å": 2.6, "film's_largest_move_Å": 0.8, "lesser_sites_passed": 1}, {"top_eV": 3.62, "neighbours_at_the_top_Å": "O 1.45, O 1.68, O 1.89", "next_site_eV": 3.37, "neighbours_there_Å": "O 1.42, O 1.64, O 1.67", "guest_moves_Å": 2.2, "film's_largest_move_Å": 0.8}], "film's_bonds_changed_at_the_end": {"broken": {"Si–Si": 1, "Si–O": 1}, "made": {"Si–O": 2}}, "lasting_change_in_the_film_eV": 0.0}}, "cell 2": {"search": "13 paths that a learned potential proposed, 466 pulls (167 of them drawing together atoms of the film that had lost a bond) and 20 bands met 318 sites and 51 converged saddles, in 24,943 force calls, of which the last 7,962 gained little or nothing.", "barrier_eV": {"r²SCAN": 5.46, "r²SCAN+rVV10": 5.35, "PBEsol": 4.71, "HSE06": 5.57, "DD-PBE0": 5.84}, "r²SCAN": {"lowest_site": {"film's_bonds_changed": {"broken": {"Si–O": 5}, "made": {"Si–Si": 1, "Si–O": 3}}, "neighbours_Å": "O 1.49, O 1.50, O 1.62", "guest's_Bader_charge_e": 1.76, "cell's_moment_μB": 0, "film's_strain_energy_eV": 7.93, "atoms_within_3.6_Å_of_the_guest_xyz": "O 1.34 -0.54 0.37; O -1.28 -0.65 -0.43; O -0.45 1.32 0.81; Si -1.41 -2.07 0.31; O 0.01 -2.78 -0.01; Si -2.17 1.49 0.95; Si 0.64 1.70 2.15; Si 2.63 0.10 1.04; O 2.15 1.61 1.53; C -1.57 -1.92 2.22; O -3.14 0.23 1.29; C 0.21 0.39 3.43; O -2.73 2.16 -0.40; Si -0.09 -1.47 3.24"}, "highest_top": {"distance_from_the_lowest_site_Å": 7.0, "film's_bonds_changed_since_then": {"broken": {"Si–Si": 1, "Si–O": 1}, "made": {"Si–O": 3, "Si–Si": 1}}, "neighbours_Å": "O 1.56, O 1.62, O 2.15", "guest's_Bader_charge_e": 1.78, "cell's_moment_μB": 0, "film's_strain_energy_eV": 9.97, "atoms_within_3.6_Å_of_the_guest_xyz": "O 0.89 -0.05 -1.28; O -1.62 0.03 0.07; O 1.62 1.07 0.93; O 0.53 -2.21 0.10; Si 0.08 0.66 -2.60; Si -2.27 -0.75 -1.36; Si 1.25 0.47 2.45; Si 2.55 -0.69 -1.17; O -1.43 0.05 -2.51; O -1.59 -2.23 -1.30; C 0.69 -1.30 2.69; Si -0.97 -2.91 0.02; O 0.12 1.60 2.62; Si 1.67 -2.27 1.29; O -1.66 -2.33 1.35; O 0.15 2.22 -2.26; Si -2.97 0.77 1.26; Si -1.26 -1.51 2.73; C 3.09 -1.32 0.51"}, "hops": [{"top_eV": 3.44, "neighbours_at_the_top_Å": "O 1.41, O 1.67, O 2.11", "next_site_eV": 2.85, "neighbours_there_Å": "O 1.43, O 1.68, O 1.69", "guest_moves_Å": 2.8, "film's_largest_move_Å": 0.8}, {"top_eV": 3.28, "neighbours_at_the_top_Å": "O 1.42, O 1.63, O 2.08", "next_site_eV": 2.43, "neighbours_there_Å": "O 1.47, O 1.66, O 1.70", "guest_moves_Å": 2.3, "film's_largest_move_Å": 1.5, "lesser_sites_passed": 2}, {"top_eV": 4.83, "neighbours_at_the_top_Å": "O 1.68, O 1.70, O 1.70, O 1.75", "next_site_eV": 3.51, "neighbours_there_Å": "O 1.69, O 1.71, O 1.71, O 1.76", "guest_moves_Å": 1.1, "film's_largest_move_Å": 2.8, "lesser_sites_passed": 2}, {"top_eV": 5.46, "neighbours_at_the_top_Å": "O 1.56, O 1.62, O 2.15", "next_site_eV": 3.63, "neighbours_there_Å": "O 1.50, O 1.57, O 1.61", "guest_moves_Å": 3.9, "film's_largest_move_Å": 1.0}, {"top_eV": 4.21, "neighbours_at_the_top_Å": "O 1.52, O 1.65, O 1.82, O 2.03", "next_site_eV": 3.64, "neighbours_there_Å": "O 1.49, O 1.54, O 1.55", "guest_moves_Å": 2.6, "film's_largest_move_Å": 0.6, "lesser_sites_passed": 1}, {"top_eV": 4.2, "neighbours_at_the_top_Å": "O 1.43, O 1.57", "next_site_eV": 3.98, "neighbours_there_Å": "O 1.41, O 1.52", "guest_moves_Å": 1.8, "film's_largest_move_Å": 0.4}], "film's_bonds_changed_at_the_end": {"broken": {"Si–O": 2, "Si–Si": 1}, "made": {"Si–O": 3, "Si–Si": 1}}, "lasting_change_in_the_film_eV": -1.57}}, "cell 3": {"search": "11 paths that a learned potential proposed, 662 pulls (154 of them drawing together atoms of the film that had lost a bond) and 24 bands met 244 sites and 55 converged saddles, in 23,367 force calls, of which the last 7,348 gained little or nothing.", "barrier_eV": {"r²SCAN": 3.68, "r²SCAN+rVV10": 3.66, "PBEsol": 3.34, "HSE06": 3.8, "DD-PBE0": 3.99}, "r²SCAN": {"lowest_site": {"film's_bonds_changed": {"broken": {"Si–O": 1, "Si–C": 1}, "made": {"Si–Si": 1}}, "neighbours_Å": "O 1.41, C 1.63", "guest's_Bader_charge_e": 1.72, "cell's_moment_μB": 0, "film's_strain_energy_eV": 4.46, "atoms_within_3.6_Å_of_the_guest_xyz": "O 0.55 0.86 -0.96; C -0.85 -1.38 -0.20; Si 0.17 -2.17 -1.49; Si 0.74 0.47 -2.54; Si -2.49 -0.79 -0.86; O 1.77 -1.94 -1.02; Si -1.32 -2.49 1.12; O -2.34 0.48 -1.92; O -3.26 -0.19 0.46; O -1.97 0.80 2.55; C -0.02 -1.26 -3.10; O 2.30 -0.01 -2.72; O -2.08 -1.73 2.33"}, "highest_top": {"distance_from_the_lowest_site_Å": 2.3, "film's_bonds_changed_since_then": {"broken": {"Si–Si": 1, "Si–O": 1}, "made": {"Si–O": 1}}, "neighbours_Å": "O 1.47, O 1.65, C 2.25, Si 2.36", "guest's_Bader_charge_e": 1.71, "cell's_moment_μB": 0, "lowest_empty_level": {"over_the_film's_valence_edge_eV": 4.14, "share_on_the_guest": 0.12}, "film's_strain_energy_eV": 6.19, "atoms_within_3.6_Å_of_the_guest_xyz": "O 1.38 0.02 -0.50; O -0.72 -0.92 1.17; C -2.11 0.38 -0.69; Si -1.25 -0.34 -1.97; Si -2.33 -0.44 0.84; Si 1.97 0.64 -1.85; Si -0.10 -2.49 1.33; O 1.47 -2.20 1.22; O -1.02 -1.91 -2.16; O 1.13 1.99 -2.19; O -1.16 2.79 -1.07; O 1.42 -2.61 -1.50; O -0.53 -3.32 0.04; Si -2.66 2.09 -0.93; Si -0.39 2.45 -2.50; O -2.86 0.50 2.00; C -1.02 0.80 -3.33; Si 2.20 -2.84 -0.08"}, "hops": [{"top_eV": 3.09, "top_is": "the highest point of a pull or a band, as no saddle converged", "neighbours_at_the_top_Å": "O 1.47, C 1.64", "next_site_eV": 1.04, "neighbours_there_Å": "O 1.47, C 1.72, O 1.83", "guest_moves_Å": 2.2, "film's_largest_move_Å": 1.3, "lesser_sites_passed": 2}, {"top_eV": 3.68, "neighbours_at_the_top_Å": "O 1.47, O 1.65, C 2.25, Si 2.36", "next_site_eV": 0.66, "neighbours_there_Å": "O 1.48, O 1.66, Si 2.16", "guest_moves_Å": 0.4, "film's_largest_move_Å": 1.5}, {"top_eV": 2.72, "neighbours_at_the_top_Å": "O 1.45, O 1.55, O 1.62", "next_site_eV": 0.89, "neighbours_there_Å": "O 1.45, O 1.55, O 1.60", "guest_moves_Å": 0.8, "film's_largest_move_Å": 1.5}, {"top_eV": 3.55, "neighbours_at_the_top_Å": "O 1.60, O 1.63, O 1.65, O 1.70", "next_site_eV": 0.43, "neighbours_there_Å": "O 1.51, O 1.70, O 1.74, O 1.86", "guest_moves_Å": 4.0, "film's_largest_move_Å": 1.0, "lesser_sites_passed": 5}, {"top_eV": 2.5, "neighbours_at_the_top_Å": "O 1.44, O 1.46", "next_site_eV": 1.13, "neighbours_there_Å": "O 1.51, O 1.55, O 1.59", "guest_moves_Å": 1.7, "film's_largest_move_Å": 1.6, "lesser_sites_passed": 2}, {"top_eV": 3.33, "top_is": "the highest point of a pull or a band, as no saddle converged", "neighbours_at_the_top_Å": "O 1.42, O 1.74, O 1.93", "next_site_eV": 1.95, "neighbours_there_Å": "O 1.43, O 1.60, O 1.68", "guest_moves_Å": 3.3, "film's_largest_move_Å": 2.2, "lesser_sites_passed": 4}], "film's_bonds_changed_at_the_end": {"broken": {"Si–O": 5, "Si–Si": 1}, "made": {"Si–O": 4, "Si–Si": 1, "Si–C": 1}}, "lasting_change_in_the_film_eV": 3.92}}}, "doubts": ["Some of these results are doubtful; see the notes after them."], "notes_on_the_results": {"doubts": ["In cell 2 a clearly lower chain also goes 10 Å, but was followed only as far as a shallow site, so the barrier may be too high.", "At the highest top in cell 3, in r²SCAN, r²SCAN+rVV10 and PBEsol, an electron lies in the film, away from the guest.", "In cell 3 the guest leaves the film damaged, so a lower way probably exists, which may be a collective one.", "In the single step over the highest top in cell 3, one of the film's atoms moves 1.5 Å, and the guest only 0.4 Å. That may be what frees the guest, or a lower chain may avoid it."]}, "run_times": ["further relaxations at one charge, in r²SCAN at the searches' cutoff, in our DFT code, 3 runs (117 atoms): 58 to 74 s each on one H100.", "a stretch of the search for hops, in r²SCAN at the searches' cutoff, in our DFT code, 7 runs (117 atoms): 430 to 2,174 s each on one H100.", "searches for saddles and their ends with a learned potential, and not DFT, 6 runs (117 atoms): 442 to 567 s each on one shared H100.", "saddles from proposed paths, in r²SCAN at the searches' cutoff, in our DFT code, 3 runs (117 atoms): 194 to 325 s each on one H100.", "bands that could complete a lower chain, in r²SCAN at the searches' cutoff, in our DFT code, 4 runs (117 atoms): 41 to 93 s each on one H100.", "single points in r²SCAN, with the search for lower states, in our DFT code, 11 runs (116 to 117 atoms): 106 to 940 s each on 8 vCPUs (AMD EPYC 9755).", "single points in r²SCAN, then r²SCAN+rVV10, then PBEsol, with the search for lower states, in our DFT code, 7 runs (117 atoms): 98 to 398 s each on 8 vCPUs (AMD EPYC 9755).", "single points in HSE06, then DD-PBE0, with the search for lower states, in our DFT code, 7 runs (117 atoms): 15 to 87 s each on one H100.", "relaxations of the film with the guest taken out, in r²SCAN at the searches' cutoff, in our DFT code, 3 runs (116 atoms): 296 to 405 s each on 4 vCPUs (AMD EPYC 9755)."]}